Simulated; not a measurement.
{"formula": "C10H16O10Zn", "space_group": "P-1", "property": "orbital make-up of the electronic states", "method": {"name": "r²SCAN+rVV10, with Löwdin's projections of the states", "program": "our DFT code", "known_error": "In our tests on 61 crystals, our DFT code and VASP agreed within 0.05 eV on a centre and 1 point on a share nine times in ten, but another choice of orbitals often changes a share by 10 to 60% of itself, and typically moves a centre by 0.1 eV, or by 0.3 for an early metal's d and 0.7 for a metal's p."}, "notes": ["Our DFT code projects the states on free atoms' orbitals, made orthogonal by Löwdin's method, and our own script averages over energy, so counts and shares are approximate.", "A shell's centre is the mean energy of the middle 80% of its filled states, over all its element's atoms, and its marks are the means around their 10% and 90% points. Its count includes its share of the bonds, so a formally empty shell has one too.", "What a shell has below the lowest energy that is counted, as in the 2s bands of N, O and F, is left out, so its count can be short.", "In our tests against measurement (in arXiv:1505.05245 and arXiv:2007.11150), r²SCAN put the d states of Zn and Cd 1.6 to 3.2 eV too high.", "Energies are from the valence-band top, and states are counted down to −12 eV, or −17 for Zn 3d. A shell may have gaps between its marks, so its centre is a mean and needn't be a level. Weight in a distant band can pull a mark far out, and the centre too.", "The shares of the highest filled and the lowest empty state are means over any states that are degenerate with them. Those within 0.3 eV can differ, since a flatter band nearby can outweigh that state.", "The rest of the states lies in shells that aren't named, such as most elements' outer s, or in no orbital, as between the atoms. Most metals' empty p shells aren't projected on, so their neighbours' counts and shares take in part of that weight.", "The remaining notes are on the crystal's structure and ground state.", "The gap in r²SCAN+rVV10 is typically 20 to 30% too narrow, by our tests."], "values": {"filled_shells": {"Zn 3d": {"electrons_per_atom": 10.0, "centre_eV": -4.76, "lower_mark_eV": -6.3, "upper_mark_eV": -2.8}, "H 1s": {"electrons_per_atom": 0.5, "centre_eV": -6.97, "lower_mark_eV": -9.7, "upper_mark_eV": -3.3}, "C 2p": {"electrons_per_atom": 2.5, "centre_eV": -5.7, "lower_mark_eV": -9.6, "upper_mark_eV": -1.6}, "O 2p": {"electrons_per_atom": 4.8, "centre_eV": -4.77, "lower_mark_eV": -8.9, "upper_mark_eV": -1.8}}, "shares_within_0.3_eV_of_the_valence_band_top_percent": {"C 2p": 59, "O 2p": 35, "H 1s": 4, "the rest": 1}, "shares_within_0.3_eV_of_the_conduction_band_bottom_percent": {"C 2p": 88, "O 2p": 3, "H 1s": 2, "the rest": 8}, "shares_of_the_highest_filled_state_percent": {"C 2p": 63, "O 2p": 33, "H 1s": 3, "the rest": 1}, "shares_of_the_lowest_empty_state_percent": {"C 2p": 90, "O 2p": 1, "the rest": 9}}, "structure": {"cell": {"a": 4.831, "b": 5.537, "c": 11.753, "alpha": 93.95, "beta": 94.43, "gamma": 94.96}, "sites": [["Zn", "1a", 0, 0, 0], ["H", "2i", 0.0392, 0.7013, 0.6462], ["H", "2i", 0.1596, 0.6877, 0.8426], ["H", "2i", 0.2181, 0.362, 0.9251], ["H", "2i", 0.278, 0.727, 0.3897], ["H", "2i", 0.3322, 0.3678, 0.5101], ["H", "2i", 0.3812, 0.9192, 0.8428], ["H", "2i", 0.4484, 0.2875, 0.0196], ["H", "2i", 0.4934, 0.5658, 0.3001], ["C", "2i", 0.0217, 0.8325, 0.5821], ["C", "2i", 0.1891, 0.2057, 0.5063], ["C", "2i", 0.1831, 0.7494, 0.2105], ["C", "2i", 0.2121, 0.038, 0.5891], ["C", "2i", 0.391, 0.7343, 0.3127], ["O", "2i", 0.0366, 0.3913, 0.7951], ["O", "2i", 0.2634, 0.8229, 0.8903], ["O", "2i", 0.2469, 0.9006, 0.1393], ["O", "2i", 0.2531, 0.3177, 1.0047], ["O", "2i", 0.411, 0.0599, 0.6789]], "relaxed_in": "r²SCAN+rVV10", "starting_structure": "a measured one from the Crystallography Open Database"}, "ground_state": {"method": "r²SCAN+rVV10", "program": "our DFT code", "energy_above_hull_meV_per_atom": 148, "magnetic_order": "none"}, "notes_on_the_results": {"notes": ["The remaining notes are on the crystal's structure and ground state.", "Its volume ends 7% smaller than in the measured structure from which it began. The calculation leaves out thermal and zero-point expansion."]}, "run_times": {"this_property": ["Our DFT code, r²SCAN+rVV10 single point with density of states (37 atoms, 90 k-points, 600-point k-mesh for the density of states): 55 s on 16 vCPUs (AMD EPYC)."]}}